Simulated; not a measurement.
{"formula": "C14H10Li2O6", "space_group": "P2_1/c", "property": "surface energy and band edges", "of": {"face": "(1 0 -2)", "termination": "H, with H at 0.13 Å and 2 C at 0.77 Å beneath it as cut"}, "method": {"name": "r²SCAN+rVV10 on a slab, with HSE06 for the band edges that are marked so", "program": "dft", "known_error": "In our tests on ten faces, ionisation energies were on average 0.4 eV off in HSE06 and 0.8 in r²SCAN, and up to 1.1 and 1.7 too low (MgO), and seven faces' affinities 0.3 and 0.4 eV off on average, and up to 0.9 and 1.2; the surface energy is untested."}, "notes": ["Layers, chains or molecules can stay where the learned potential left them, with forces under the limit, so the outer atoms' moves are unsure.", "The cut parts a slightly buckled plane of atoms, and a face that ends in the whole plane can have very different values.", "The cut breaks 3.8 Li–O (1.95 Å) bonds per nm², for the two new faces together.", "The slab is bare and stoichiometric. A learned potential (PET-OMat) chose its cut and starting positions, from which r²SCAN+rVV10 relaxed it, with its middle held. A reconstruction may have been missed.", "The remaining notes are on the crystal's structure and ground state.", "The gap in r²SCAN+rVV10 is typically 20 to 30% too narrow, by our tests."], "values": {"surface_energy_J_per_m2": 0.22, "ionisation_energy_eV": 5.21, "electron_affinity_eV": 3.98, "ionisation_energy_hse06_eV": 5.55, "electron_affinity_hse06_eV": 3.76, "gap_at_face_eV": 1.23, "tensile_surface_stress_averaged_over_directions_N_per_m": 0.0, "outer_atoms_move_out_from_slab_middle_A": {"H": 0.09}}, "structure": {"cell": {"a": 8.031, "b": 5.059, "c": 14.655, "beta": 95.41}, "sites": [["Li", "4e", 0.007, 0.0421, 0.091], ["H", "4e", 0.0126, 0.1022, 0.3369], ["H", "4e", 0.0761, 0.7283, 0.7433], ["H", "4e", 0.2297, 0.0767, 0.5972], ["H", "4e", 0.2855, 0.1697, 0.288], ["H", "4e", 0.4071, 0.7208, 0.1974], ["C", "4e", 0.2838, 0.6663, 0.8779], ["C", "4e", 0.3206, 0.0295, 0.9959], ["C", "4e", 0.3635, 0.1069, 0.6053], ["C", "4e", 0.3644, 0.0362, 0.331], ["C", "4e", 0.3886, 0.6625, 0.4372], ["C", "4e", 0.4351, 0.1953, 0.0567], ["C", "4e", 0.4647, 0.5639, 0.161], ["O", "4e", 0.0537, 0.7365, 0.6767], ["O", "4e", 0.1226, 0.6878, 0.8645], ["O", "4e", 0.1663, 0.0596, 0.9991]], "relaxed_in": "r²SCAN+rVV10", "starting_structure": "a measured one from the Crystallography Open Database", "slab": {"atoms": 192, "thickness_A": 17.0, "surface_cell": {"a": 5.06, "b": 20.7, "gamma": 90.0}}}, "ground_state": {"method": "r²SCAN+rVV10", "program": "dft", "energy_above_hull_meV_per_atom": 166, "magnetic_order": "none"}, "run_times": {"this_property": ["The learned potential PET-OMat, first guess at the structure, which DFT may not use (64 atoms): 24 s on 4 vCPUs (AMD EPYC).", "The learned potential PET-OMat, screening and relaxations of candidate slabs, 5 runs: from 8 s (at most 128 atoms) to 18 min (at most 200 atoms, 8 faces) on 16 vCPUs, summing to 44 min.", "r²SCAN+rVV10 relaxation in a fixed cell, 6 runs (cell with vacuum): from 25 s (128 atoms, 8 k-points, 6 steps) to 9.4 min (320 atoms, 4 k-points, 12 steps) on 16 vCPUs, summing to 19 min.", "r²SCAN+rVV10 single point, 12 runs: from 8 s (64 atoms, 6 k-points, cell with vacuum) to 3.1 min (320 atoms, 4 k-points, cell with vacuum) on 16 vCPUs, summing to 7.6 min.", "r²SCAN+rVV10 single point with band energies, 5 runs: from 6 s (64 atoms, 30 k-points, bands at 1 k-point) to 9.6 min (320 atoms, 4 k-points, bands at 13 k-points, cell with vacuum) on 16 vCPUs, summing to 13 min.", "HSE06 single point with band energies (64 atoms, 30 k-points, bands at 4 k-points): 77 s on 32 vCPUs (AMD EPYC).", "HSE06 single point, 3 runs (cell with vacuum): from 62 s (128 atoms, 3 k-points) to 3.0 min (192 atoms, 3 k-points) on 16 vCPUs, summing to 5.6 min.", "Together these used 24 vCPU-hours.", "These runs were for 3 cuts of its faces together."]}}